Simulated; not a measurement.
{"formula": "SrAg2In2", "space_group": "I4/mmm", "property": "relaxed structure and formation energy", "method": {"name": "r²SCAN", "program": "dft", "known_error": "On alloys and other crystals with few anions or none in our tests, it missed measured formation enthalpies by 0.05 eV per atom and volumes by 1.5% on average. Its competing phases and elements may have used any of our builds. Put on one zero, their energies agreed within 0.13 meV per atom in nine of ten, but about one magnetic run in fifty ended in another state."}, "notes": ["The hull is built from a list of measured and predicted phases of these elements, in the same method. Most of those were relaxed by a learned potential and then loosely by DFT, which in a few left the potential's cell as it was.", "In our tests the cohesive energies of 22 transition metals missed by 0.4 eV per atom on average, and a compound carries its elements' errors in proportion.", "The states at the Fermi level are averaged over about 0.1 eV.", "The formation energy is relative to fcc Sr (ferromagnetic in r²SCAN, unlike the real metal; the moments lower that metal by about 8 meV per Sr atom), fcc Ag and tetragonal In."], "structure": {"cell": {"a": 4.945, "c": 10.6}, "sites": [["Sr", "2a", 0, 0, 0], ["Ag", "4d", 0, 0.5, 0.25], ["In", "4e", 0, 0, 0.3668]], "relaxed_in": "r²SCAN", "before_relaxation": {"source": "a calculated one from the Open Quantum Materials Database", "space_group": "I4/mmm", "cell": {"a": 4.692, "c": 11.875}, "sites": [["Sr", "2a", 0, 0, 0], ["Ag", "4d", 0, 0.5, 0.25], ["In", "4e", 0, 0, 0.3787]]}}, "values": {"formation_energy_eV_per_atom": -0.318, "energy_above_hull_meV_per_atom": 55, "cohesive_energy_eV_per_atom": 2.78, "band_gap_eV": 0.0, "states_at_fermi_level_per_eV_per_atom": 0.43, "unenhanced_sommerfeld_coefficient_mJ_per_K2_per_mol_of_atoms": 1.02, "density_g_per_cm3": 6.83, "volume_Å3_per_atom": 25.92, "magnetic_order": "none", "dimensions_of_bonding": 3, "is_polar": false, "nearest_neighbours_Å": {"Ag–In": 2.77, "Sr–Ag": 3.62}, "neighbours": {"Sr": "8 Ag at 3.62 Å and 10 In (8 at 3.77 and 2 at 3.89 Å)", "Ag": "4 In at 2.77 Å, 4 Ag at 3.50 Å and 4 Sr at 3.62 Å", "In": "4 Ag at 2.77 Å, 1 In at 2.82 Å and 5 Sr (4 at 3.77 and 1 at 3.89 Å)"}, "lowest_mixture_of_other_formulas": [{"formula": "SrIn2", "space_group": "P6_3/mmc", "share_of_atoms": 0.6, "formation_energy_eV_per_atom": -0.621, "structure_is_from": "the Materials Project"}, {"formula": "Ag", "share_of_atoms": 0.4}], "energy_above_that_mixture_meV_per_atom": 55}, "notes_on_the_results": {"notes": ["DFT reaches this structure both by itself and after a learned potential has taken the relaxation's first steps. No distortion of lower symmetry was looked for, except any that an order of spins or orbitals brings, so the crystal may be unstable against one.", "Another structure of this formula, one built by analogy with a form of SrAu₂In₂, in space group Pnma, lies 30 meV per atom below the crystal. That structure has a formation energy of −0.347 eV per atom and 25.2 Å³ per atom, and is listed with 20 atoms in its primitive cell. On its own mesh of k-points, that structure's gap is zero in r²SCAN.", "No lower state came from starting with parallel spins."]}, "run_times": {"relaxation_and_ground_state": ["The learned potential PET-MAD, first guess at the structure, which DFT may not use (5 atoms): 14 s on 4 vCPUs (Intel Xeon).", "r²SCAN single point, 6 runs (5 atoms): from 4 s (245 k-points, light settings) to 11 s (245 k-points, spin-polarised, light settings) on 4 vCPUs (Intel Xeon), summing to 45 s.", "r²SCAN relaxation, 3 runs (5 atoms): from 10 s (128 k-points, 7 steps) to 23 s (288 k-points, 6 steps) on 4 vCPUs (Intel Xeon), summing to 43 s.", "r²SCAN single point with band energies (5 atoms, 400 k-points, bands at 153 k-points): 15 s on 4 vCPUs (Intel Xeon).", "Together these used 7.8 vCPU-minutes."]}}